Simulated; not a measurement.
{"formula": "AcCuPuO6", "space_group": "C2", "property": "relaxed structure and formation energy", "method": {"name": "r²SCAN+U (U = 3 eV on Cu)", "program": "dft", "known_error": "On oxides, oxysalts and halides of mono- and divalent Cu in our tests, each left out of the fit of its elements' energies, it missed measured formation enthalpies by 0.02 eV per atom on average."}, "notes": ["A learned potential took the relaxation's first steps, and DFT finished it. No distortion of lower symmetry was looked for, except any that an order of spins or orbitals brings, so the crystal may be unstable against one.", "The values with spin–orbit coupling rest on a further run, with no atom moved and the spins started along c. All the others leave it out. With Pa to Cm we haven't tested the coupling's effect on the formation energy against measurement, and it can differ much between functionals and between programs.", "The hull is built from a list of measured and predicted phases of these elements, in the same method. Most of those were relaxed by a learned potential and then loosely by DFT, which in a few left the potential's cell as it was.", "The energies of the metals with a U, and of O₂, F₂ and Cl₂, each have a shift that is fitted to measured formation enthalpies.", "The density takes Pu's mass number as 244.", "A label such as O1 counts that element's sites, in the structure's order.", "Our list of phases has no other structure of this formula, so none was compared.", "A partly filled 5f shell has several states in r²SCAN, and a calculation can end in one that is up to 0.1 eV per atom above the lowest, with another gap and another ranking of the magnetic orders.", "The moments on plutonium are the spins alone, without the orbital moment, which opposes the spin and is usually as large or larger. The real moments on plutonium, and their order, may be quite different, or they may vanish.", "Actinium and plutonium have no stable isotopes, so this crystal is radioactive.", "Its gap is called direct or indirect in the zone of the magnetic cell, which is twice as large as the crystal's primitive cell and folds its bands. r²SCAN puts the filled 5f levels of plutonium too high and the empty ones too low, so the real gap may be much wider than r²SCAN's, as it was by 1.5 to 2 eV in our tests of three dioxides.", "With spin–orbit coupling a gap in r²SCAN+U is usually too narrow, so it needn't be nearer the real one than the gap without.", "r²SCAN+U can choose the wrong magnetic order, or give one to a crystal that really has none."], "caution": "Some of these results are doubtful; see the notes after them.", "structure": {"cell": {"a": 5.642, "b": 8.857, "c": 5.421, "beta": 93.75}, "sites": [["Cu", "2a", 0, 0, 0], ["Ac", "2b", 0, 0.3049, 0.5], ["Pu", "2a", 0, 0.6626, 0], ["O", "4c", 0.1281, 0.8314, 0.2135], ["O", "4c", 0.1461, 0.5182, 0.2315], ["O", "4c", 0.1889, 0.1517, 0.1857]], "relaxed_in": "r²SCAN+U (U = 3 eV on Cu)", "before_relaxation": {"source": "a calculated one from the Alexandria database", "space_group": "C2", "cell": {"a": 5.693, "b": 8.899, "c": 5.449, "beta": 93.9}, "sites": [["Cu", "2a", 0, 0, 0], ["Ac", "2b", 0, 0.3054, 0.5], ["Pu", "2a", 0, 0.6628, 0], ["O", "4c", 0.129, 0.8326, 0.2161], ["O", "4c", 0.1431, 0.5173, 0.235], ["O", "4c", 0.1879, 0.1525, 0.1843]]}}, "values": {"formation_energy_eV_per_atom": -2.498, "energy_above_hull_meV_per_atom": 40, "band_gap_eV": 1.49, "gap_is_direct": false, "least_direct_gap_eV": 1.5, "density_g_per_cm3": 7.75, "volume_Å3_per_atom": 15.02, "magnetic_order": "antiferromagnetic", "kind_of_order_is_decided_in_this_method": true, "net_moment_μB_per_formula_unit": 0.0, "formation_energy_with_spin_orbit_eV_per_atom": -2.568, "band_gap_with_spin_orbit_eV": 1.22, "dimensions_of_bonding": 3, "is_polar": true, "nearest_neighbours_Å": {"Pu–O": 1.94, "Cu–O": 1.95, "Ac–O": 2.47}, "neighbours": {"Cu": "6 O (2 at 1.95, 2 at 2.00 and 2 at 2.43 Å) [CuO₆ octahedron, uneven bonds, angles 77 to 97°]", "Ac": "6 O (2 at 2.47, 2 at 2.54 and 2 at 2.55 Å) [AcO₆ octahedron, angles 81 to 113°]", "Pu": "6 O (2 at 1.94, 2 at 2.00 and 2 at 2.08 Å) [PuO₆ octahedron, angles 83 to 97°]", "O1": "1 Cu at 2.00 Å, 1 Pu at 2.00 Å and 1 Ac at 2.54 Å", "O2": "1 Pu at 1.94 Å, 1 Cu at 2.43 Å and 1 Ac at 2.55 Å", "O3": "1 Cu at 1.95 Å, 1 Pu at 2.08 Å and 1 Ac at 2.47 Å"}, "shortest_distances_of_other_pairs_Å": {"Cu–Pu": 2.99, "Cu–Ac": 3.83, "Ac–Pu": 3.99}, "lowest_mixture_of_other_formulas": [{"formula": "AcPuO5", "space_group": "C2/c", "share_of_atoms": 0.778, "formation_energy_eV_per_atom": -3.03, "structure_is_from": "Alexandria"}, {"formula": "CuO", "space_group": "C2/c", "share_of_atoms": 0.222, "formation_energy_eV_per_atom": -0.813, "structure_is_from": "the Materials Project"}], "energy_above_that_mixture_meV_per_atom": 40}, "notes_on_the_results": {"notes": ["Through its 6 O, Cu shares edges with 3 Pu, and corners with 6 Ac. Through its 6 O, Ac shares corners with 6 Cu and 6 Pu. Through its 6 O, Pu shares edges with 3 Cu, and corners with 6 Ac.", "The formation energy is relative to Cu's fitted energy, fcc Ac, distorted δ-Pu (not its usual form, antiferromagnetic in r²SCAN, unlike the real metal) and O₂'s fitted energy.", "Occupations of the d shells' natural orbitals, out of 1 for each spin, with U = 3 eV on Cu: Cu, majority 1.00 × 2, 0.99 × 2, 0.98 and minority 0.99 × 3, 0.98, 0.36.", "The electrons with a U may settle in several states, and this is the lowest that a search found in this cell."]}, "run_times": {"relaxation_and_ground_state": ["The learned potential PET-OMat, first guess at the structure, which DFT may not use (9 atoms): 10 s on 4 vCPUs (AMD EPYC).", "r²SCAN+U single point, 17 runs: from 32 s (9 atoms, 72 k-points, light settings) to 2.3 min (18 atoms, 48 k-points, spin-polarised, light settings) on 4 vCPUs (Intel Xeon), summing to 22 min.", "r²SCAN+U single point, 20 runs (spin-polarised): from 12 s (18 atoms, 54 k-points, light settings) to 1.9 min (18 atoms, 180 k-points) on 16 vCPUs, summing to 15 min.", "r²SCAN+U search for the lowest filling of the orbitals, 2 runs (spin-polarised, light settings): 28 s (9 atoms, 3×3×3 k-mesh) and 2.2 min (18 atoms, 12 k-points) on 4 vCPUs (Intel Xeon).", "r²SCAN+U relaxation, 3 runs (spin-polarised): from 92 s (9 atoms, 72 k-points, 8 steps) to 6.9 min (18 atoms, 180 k-points, 6 steps) on 16 vCPUs (Intel Xeon), summing to 13 min.", "r²SCAN+U single point with band energies, 2 runs (18 atoms, 180 k-points, spin-polarised): 97 s (bands at 73 k-points) and 2.5 min (bands at 78 k-points) on 16 vCPUs (Intel Xeon).", "r²SCAN+U single point with band energies (18 atoms, 24 k-points, bands at 10 k-points, spin-polarised): 1.7 min on 4 vCPUs (Intel Xeon).", "r²SCAN+U+SOC single point with band energies, 2 runs (18 atoms, 24 k-points): 2.3 min (bands at 10 k-points) and 15 min (with a search for the band edges over many further k-points) on 16 vCPUs.", "Together these used 15 vCPU-hours."]}}